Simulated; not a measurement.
{"formula": "Y4Al2O9", "space_group": "P2_1/c", "property": "point defect", "of": {"defect": "Y on Al's site", "site": ["Al", "4e", 0.3459, 0.6777, 0.886]}, "method": {"name": "DD-RSH-CAM supercell at one k-point, with the atoms held where r²SCAN left them after a search in PBEsol, and corrected for its size", "program": "VASP 6.6.1, with our DFT code for the band gap and the permittivities, and pydefect 0.10.1 for the correction", "known_error": "This sort of defect wasn't checked systematically, but donors' levels deeper than 0.1 eV were 0.4 eV from measured ones on average, and anion vacancies' 0.2 eV."}, "notes": ["An electron that might trap itself beside it wasn't sought. This Y has its usual valence at a charge of 0, so at −2 the last electrons may be trapped on the host's atoms beside it. This Y has no valence electron left to give once the defect's charge is 0, so at +2 the further holes are on the host's atoms. Only the nearest neighbours are listed, so longer bonds may be left out.", "The remaining notes are on the crystal's structure and ground state.", "The gap in r²SCAN is typically 20 to 30% too narrow, by our tests."], "caution": "Some of these results are doubtful; see the notes after them.", "structure": {"cell": {"a": 7.373, "b": 10.47, "c": 11.136, "beta": 108.53}, "sites": [["Y", "4e", 0.0232, 0.0956, 0.3064], ["Y", "4e", 0.1624, 0.621, 0.5845], ["Y", "4e", 0.3394, 0.1272, 0.9382], ["Y", "4e", 0.476, 0.6098, 0.2146], ["Al", "4e", 0.217, 0.1798, 0.6277], ["Al", "4e", 0.3459, 0.6777, 0.886], ["O", "4e", 0.0738, 0.2349, 0.4807], ["O", "4e", 0.0777, 0.506, 0.3932], ["O", "4e", 0.2115, 0.0171, 0.653], ["O", "4e", 0.2107, 0.7366, 0.2526], ["O", "4e", 0.2309, 0.2387, 0.2687], ["O", "4e", 0.304, 0.5185, 0.8389], ["O", "4e", 0.3628, 0.731, 0.0378], ["O", "4e", 0.4334, 0.2391, 0.6163], ["O", "4e", 0.436, 0.5074, 0.608]], "relaxed_in": "r²SCAN", "starting_structure": "a measured one from the Crystallography Open Database"}, "values": {"host_band_gap_eV": 7.7, "stable_charges": [2, 0, -1, -2], "transition_levels": [{"charges": "+2/0", "above_valence_band_eV": 2.0, "below_conduction_band_eV": 5.71}, {"charges": "0/-1", "above_valence_band_eV": 6.83, "below_conduction_band_eV": 0.87}, {"charges": "-1/-2", "above_valence_band_eV": 6.92, "below_conduction_band_eV": 0.78}]}, "ground_state": {"method": "r²SCAN", "program": "our DFT code", "energy_above_hull_meV_per_atom": 20, "magnetic_order": "none"}, "notes_on_the_results": {"notes": ["Charges from +2 to −2 were calculated, in a supercell of 120 atoms whose images lie 11.2 Å apart. There, at one mean-value k-point, away from Γ, VASP relaxed 19 defect structures with PBEsol, and then, with r²SCAN, the best at each charge that the defect held. A relaxation stops, often at its first step in the second functional, once it is predicted to gain under 4 meV more in the first or 8 meV in the second, and that gain is counted. One that runs out of steps may have up to 50 meV left. The size correction (after Kumagai and Oba) uses a static permittivity of 11.9 to 15.7 by axis. Of two sites it is on the one that is lowest at a charge of 0, by 0.25 eV in PBEsol. Its other charges were started only there, and on another site its levels may differ.", "VASP then ran DD-RSH-CAM on six of the defect's structures and on the perfect cell, with the atoms held. Those are the states that were stable in r²SCAN or might become so, and the hybrid hasn't tested any other charge. The valence-band top is the perfect cell's highest level, moved by r²SCAN's step from its k-point to the true top, and the gap of 7.7 eV is DD-RSH-CAM's by our DFT code. DD-RSH-CAM's share of exact exchange falls from 100% at short range to 29% at long range, which is the inverse of the crystal's electronic permittivity, and is half way between at 0.3 Å.", "As the Fermi level rises through the gap, the defect's charge goes from +2 to 0, then −1, then −2. (+2/0) lies 2.00 eV above the valence-band top and 5.71 eV below the conduction-band bottom. It takes more than one electron at once (negative U), and there the charge +1 lies 0.13 eV higher. (0/−1) lies 6.83 eV above the valence-band top and 0.87 eV below the conduction-band bottom. (−1/−2) lies 6.92 eV above the valence-band top and 0.78 eV below the conduction-band bottom.", "Counting from the valence-band top, the study from r²SCAN's energies, in HSE06's gap of 6.0 eV, has (+2/+1) unsettled at 0.36 eV; (+1/0) at 1.29 eV; (0/−1) at 5.69 eV; (−1/−2) at 5.78 eV. That puts (+1/0) 4.75 eV, (0/−1) 0.35 eV and (−1/−2) 0.26 eV below HSE06's conduction-band bottom. That study's energy at a charge of +1 isn't plain r²SCAN's, whose self-interaction tends to spread a carrier. The trapped hole's energy is taken from its orbital, as calculated in the same structure without that carrier.", "At a charge of 0, it has 5 O at 2.08 to 2.43 Å, where Al had 4 O at 1.75 Å, and lies 0.7 Å off the site, and 2 O atoms have moved 0.6 to 0.8 Å off their sites. At a charge of −1, with one unpaired electron and 53% of the atoms' spin on two Y, it has 5 O at 2.11 to 2.51 Å, where Al had 4 O at 1.75 Å, and lies 0.6 Å off the site, and 3 O atoms have moved 0.6 to 0.8 Å off their sites. At a charge of −2, it has 4 O at 2.09 to 2.24 Å, where Al had 4 O at 1.75 Å, and lies 0.4 Å off the site. At a charge of +2, it has 5 O at 2.07 to 2.28 Å, where Al had 4 O at 1.75 Å, and lies 1.2 Å off the site, and one O atom has moved 1.6 Å off its site, and two O have formed a bond of 1.52 Å.", "At a charge of +2, DD-RSH-CAM leaves a force of 1.4 eV/Å, net of any in the perfect cell, on an atom, so that state might gain up to some tenths of an eV by relaxing. With self-interaction taken out, the study in r²SCAN traps a hole 1.29 eV from the valence-band top, at a charge of +1. Methods can differ by half an eV or more on such a carrier, even on one structure.", "The charge −1 is stable by only 0.04 eV, which is within this method's error, so it may not be stable at all. In the study in r²SCAN, the last hole at a charge of +2 is bound hardly more deeply, if at all, than one that traps itself in the perfect crystal, which gains 0.98 eV with its self-interaction avoided. So it may belong or pass to the host, and that charge may not be stable. In the study in r²SCAN, the last electron at a charge of −1 and −2 is bound hardly more deeply, if at all, than one that traps itself in the perfect crystal, which gains perhaps 0.40 eV with its self-interaction avoided. So it may belong or pass to the host, and those charges may not be stable. In our tests on nine oxides of Zn, Cd or main-group metals, DD-RSH-CAM's gap was always wider than the measured one, by 0.7 eV on average. So this gap may be too wide, and levels may lie nearer one edge or both than is given."]}, "run_times": {"this_property": ["Our DFT code, r²SCAN DFPT permittivity and Born charges with their ground state (60 atoms, 12 k-points, further k-points of its own for the field's response): 46 s on 16 vCPUs (AMD EPYC).", "Our DFT code, RPA@r²SCAN dielectric matrix at one q-point with its ground state (60 atoms, 2 k-points, 3,400 empty bands, 100 eV screening cutoff): 6.1 min on 16 vCPUs (AMD EPYC).", "Our DFT code, DD-RSH-CAM single point (60 atoms, 6 k-points): 2.9 min on 32 vCPUs (AMD EPYC).", "Our DFT code, DD-RSH-CAM's screened stand-in single point with band energies (60 atoms, 6 k-points, bands at 1 k-point): 3.2 min on 32 vCPUs (AMD EPYC).", "Our DFT code, r²SCAN single point (60 atoms, 12 k-points): 19 s on 4 vCPUs (AMD EPYC 9R45).", "Our DFT code, HSE06 single point with band energies (60 atoms, 6 k-points, bands at 1 k-point): 3.1 min on 32 vCPUs (AMD EPYC).", "Our DFT code, r²SCAN single point with band energies (60 atoms, 24 k-points, bands at 4 k-points): 19 s on 16 vCPUs (AMD EPYC).", "Our DFT code, r²SCAN DFPT Γ-point phonons, permittivity and Born charges with their ground state (60 atoms, 12 k-points, further k-points of its own for the field's response): 4.7 min on 16 vCPUs (AMD EPYC).", "pydefect, finite-size charge corrections, 31 runs: 2 to 8 s each on 4 vCPUs, summing to 84 s.", "Its runs, timed or not, include those on the perfect crystal, and the semilocal search for the defect's structures."]}}